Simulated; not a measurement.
{"formula": "NpCl4", "space_group": "I4_1/amd", "property": "refractive index and optical absorption", "method": {"name": "r²SCAN+rVV10 by independent particles, moved to HSE06's gap, without excitons, local fields, phonons or spin–orbit coupling", "program": "dft", "known_error": "We have no test on magnets, and in our tests on 54 other crystals with direct gaps over 1.2 eV, it missed the refractive index measured below the gap by 3% on average."}, "notes": ["Spin–orbit coupling, which is left out, splits a partly filled f shell, and may change the gap and this spectrum markedly.", "The onsets share the error of HSE06's gap. We have no test on such magnets, and in our tests on four magnetic dioxides of actinides HSE06 missed the measured gap by 0.3 eV on average.", "Coordinates of k are in the reciprocal axes of the conventional cell.", "The remaining notes are on the crystal's structure and ground state.", "A partly filled 5f shell has several states in r²SCAN, and a calculation can end in one that is up to 0.1 eV per atom above the lowest, with another gap and another ranking of the magnetic orders.", "The ground state's moments on neptunium are the spins alone, without the orbital moments that spin–orbit coupling brings. The real moments on neptunium, and their order, may be quite different, or they may vanish.", "r²SCAN puts the filled 5f levels of neptunium too high and the empty ones too low, so the real gap may be much wider than r²SCAN's, as it was by 1.5 to 2 eV in our tests of three dioxides.", "r²SCAN+rVV10 can choose the wrong magnetic order, or give one to a crystal that really has none."], "caution": "Some of these results are doubtful; see the notes after them.", "structure": {"origin_choice": 2, "cell": {"a": 8.283, "c": 7.454}, "sites": [["Np", "4a", 0, 0.75, 0.125], ["Cl", "16h", 0, 0.0622, 0.1974]], "relaxed_in": "r²SCAN+rVV10", "starting_structure": "a measured one from the Crystallography Open Database"}, "values": {"refractive_index_at_long_wavelengths": 2.04, "electronic_permittivity": 4.18, "refractive_index_at_589_nm": 2.14, "refractive_index_at_589_nm_by_polarisation": {"across c": 2.18, "along c": 2.05}, "birefringence_at_long_wavelengths": 0.109, "birefringence_at_589_nm": 0.139, "abbe_number": 11, "onset_of_direct_absorption_at_1_per_μm_eV": 2.81, "onset_above_band_gap_eV": 0.21, "onset_of_direct_absorption_at_10_per_μm_eV": 3.17, "direct_absorption_at_589_nm_per_μm": 0, "efficiency_of_an_ideal_solar_cell_0.5_μm_thick_by_direct_absorption_percent": 6.4}, "ground_state": {"method": "r²SCAN+rVV10", "program": "dft", "energy_above_hull_meV_per_atom": 0, "magnetic_order": "ferromagnetic", "kind_of_order_is_decided_in_this_method": false}, "notes_on_the_results": {"notes": ["Every transition is moved up by 1.63 eV, which makes the least direct gap 2.75 eV, as in HSE06. The band gap in HSE06 is 2.60 eV, and without phonons nothing is absorbed between the two.", "The transition across r²SCAN+rVV10's least direct gap, at the zone-boundary point k = (0.5, 0, 0.5), is forbidden or nearly so: its Kane energy 2|p|²/m is under 0.01 eV. No transition at that point up to 3.0 eV higher has a mean Kane energy of 1 eV.", "The polarisations' onsets lie close together: their spread, from where one reaches 1 per μm to where all do, is 0.05 eV.", "Up to 10 eV, the mean ε₂, smoothed, has peaks of 1.5 at 3.3 eV, 2.7 at 5.0 eV and 2.2 at 6.6 eV.", "Sunlight (AM1.5G) offers 5.1 mA/cm² above the band gap of 2.60 eV, of which a film 500 nm thick on a mirror, with no reflection at its front, absorbs 3.0 by direct transitions. With only the radiative loss of a perfect absorber with that gap, a film's efficiency would be 6.4%. That is as uncertain as the absorption near the edge.", "The shift exceeds the gap that it corrects, so the strength of the absorption near the edge is uncertain. Where that absorption is strong, the index is uncertain too, even at long wavelengths. In a magnet one shift for all transitions is crude, and those within an ion's own shell, which colour many such crystals, are missing. Its magnetic order, with its orbitals, has less symmetry than the given structure, and so adds to any difference between polarisations. Domains, or warmth, would average that part out. With Np, spin–orbit coupling could lower the edge by anything from almost nothing to about 1.2 eV, depending on which states form it. If p, d or f levels of Np form a band edge, spin–orbit coupling mixes them, which can brighten a weak or forbidden transition, though not one that parity forbids. r²SCAN+rVV10 misplaces the f levels of Np, so the transitions from or to them are unreliable.", "The order of its spins splits polarisations that the given structure makes alike, so the spread of the onsets is unsure, and the birefringence may owe something to that order.", "The remaining notes are on the crystal's structure and ground state.", "A distortion to a lower symmetry strains the crystal by up to 0.3% and shifts atoms by up to 0.07 Å, which is averaged out in the structure that is given."]}, "run_times": {"this_property": ["HSE06 single point with band energies, 2 runs (10 atoms, 3×3×3 k-mesh, bands at 7 k-points, spin-polarised): 2.8 to 2.9 min each on 16 vCPUs (AMD EPYC).", "PBEsol+U single point, 3 runs (10 atoms, 16 k-points, spin-polarised): 9 to 40 s each on 4 vCPUs (AMD EPYC), summing to 71 s.", "PBEsol+U search for the lowest filling of the orbitals (10 atoms, 16 k-points, spin-polarised, light settings): 67 s on 4 vCPUs (AMD EPYC).", "r²SCAN+rVV10 single point with independent-particle optics, 2 runs (10 atoms, 180 k-points, spin-polarised): 49 s (1 k-point for the optics, 40 empty bands) and 6.5 min (71 empty bands) on 16 vCPUs (AMD EPYC).", "Together these used 3.6 vCPU-hours."]}}